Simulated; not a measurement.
{"formula": "BiMgO3", "space_group": "P2_1/c", "property": "effective masses", "method": {"name": "r²SCAN without spin–orbit coupling or phonons, as the bare bands' conductivity masses, averaged over each edge's carriers at 300 K", "program": "The DFT code and BoltzTraP2 26.3.1", "known_error": "Without spin–orbit coupling, masses in compounds of Tl, Pb, Bi, Po or At can be far off, and in our tests on two lead chalcogenides were about four times the measured ones or more."}, "notes": ["A carrier's mass is the harmonic mean over directions.", "The distance to the next band is the least at one k-point, among the states within 0.1 eV of the edge.", "Spin–orbit coupling on its heavy atoms can change the masses markedly.", "Coordinates of k are in the reciprocal axes of the conventional cell.", "The remaining notes are on the crystal's structure and ground state.", "The gap in r²SCAN is typically 20 to 30% too narrow, by our tests.", "With spin–orbit coupling a gap in r²SCAN is usually too narrow, so it needn't be nearer the real one than the gap without."], "structure": {"cell": {"a": 5.603, "b": 5.657, "c": 9.811, "beta": 124.61}, "sites": [["Bi", "2a", 0, 0, 0], ["Bi", "2d", 0.5, 0, 0.5], ["Mg", "4e", 0.242, 0.0213, 0.7196], ["O", "4e", 0.1278, 0.1422, 0.4613], ["O", "4e", 0.2436, 0.6895, 0.3902], ["O", "4e", 0.4135, 0.1346, 0.2716]], "relaxed_in": "r²SCAN", "starting_structure": "a guess, made by putting other elements into another crystal's structure, and relaxing or resizing it with learned potentials"}, "values": {"electron_mass_mₑ": 1.0, "electron_masses_by_direction_mₑ": {"along b": 0.63, "at 10° from a": 1.0, "at 10° from the normal to the ab plane": 3.3}, "electron_density_of_states_mass_mₑ": 2.2, "effective_density_of_conduction_states_at_300_K_per_cm3": 8.3e+19, "conduction_bottom_at": "zone-boundary point k = (0, 0.5, 0.5)", "distance_to_the_next_conduction_band_eV": 0.0, "hole_mass_mₑ": 2.2, "hole_masses_by_direction_mₑ": {"at 3° from a": 1.6, "along b": 1.6, "at 3° from the normal to the ab plane": 12}, "hole_density_of_states_mass_mₑ": 4.9, "effective_density_of_valence_states_at_300_K_per_cm3": 2.8e+20, "valence_top_at": "zone-boundary point k = (0.5, 0.5, −0.5)", "distance_to_the_next_valence_band_eV": 0.0}, "ground_state": {"method": "r²SCAN", "program": "dft", "energy_above_hull_meV_per_atom": 117, "magnetic_order": "none"}, "notes_on_the_results": {"notes": ["Two bands meet at the conduction bottom.", "Two bands meet at the valence top.", "The remaining notes are on the crystal's structure and ground state.", "Another structure of this formula, one built by analogy with a form of BaBiO₃, in space group R-3, lies 18 meV per atom below the crystal."]}, "run_times": {"this_property": ["r²SCAN single point with band energies, 6 runs (20 atoms, 36 k-points): from 11 s (bands at 67 k-points) to 18 s (bands at 254 k-points) on 16 vCPUs (AMD EPYC), summing to 89 s.", "r²SCAN single point with band energies (20 atoms, 36 k-points, bands at 1 k-point): 8 s on 4 vCPUs (AMD EPYC).", "BoltzTraP2, band interpolation and Boltzmann transport (20 atoms, 4 bands, 734 irreducible k-points): 27 s on 4 vCPUs (AMD EPYC).", "Together these used 26 vCPU-minutes."]}}